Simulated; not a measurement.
{"formula": "Ba5Ta4O15", "space_group": "P-3m1", "property": "each d shell's own U and V, and the gap and moments with them", "method": {"name": "linear response for U and V, starting from the crystal as relaxed in r²SCAN", "program": "dft", "settings": {"element": "Ta"}, "run_in": "PBEsol+U+V", "as_run": ["The DFT code calculated U and V by linear response in PBEsol, without spin and with no atom moved, and repeated that until they were self-consistent."], "by_quantity": ["band gap: PBEsol with its own U and V"], "in_general": "U, the repulsion within a d shell, and V, that with the ligands' p shells, come from their occupations' response to shifted levels, self-consistently in PBEsol, on the ground state's structure and magnetic order. A U belongs to its functional and orbitals, here the 2+ ions'. Gaps missed measured ones by 0.7 eV on average. A 3d oxide's valence top can be falsely O p, as in LiCoO₂. The DFT code calculates the states, their responses and each U and V. Our own scripts take means, gaps and orbitals' shares from its outputs, and the middle of any V that it gives only as a range.", "caveats": ["U and V are calculated, but the orbitals on which they act were chosen here partly for giving gaps nearer to some measured ones, perhaps including this crystal's."]}, "notes": ["The DFT code calculated U and V by linear response in PBEsol, without spin and with no atom moved, and repeated that until they were self-consistent."], "structure": {"cell": {"a": 5.8, "c": 11.85}, "sites": [["Ba", "1a", 0, 0, 0], ["Ba", "2d", "1/3", "2/3", 0.2114], ["Ba", "2d", "1/3", "2/3", 0.5681], ["Ta", "2c", 0, 0, 0.3137], ["Ta", "2d", "1/3", "2/3", 0.8962], ["O", "3e", 0.5, 0, 0], ["O", "6i", 0.1633, 0.8367, 0.3859], ["O", "6i", 0.1689, 0.8311, 0.8093]], "relaxed_in": "r²SCAN", "starting_structure": "a measured one from the Crystallography Open Database"}, "values": {"mean_U_by_linear_response_in_eV": 3.53, "mean_V_to_the_ligands_by_linear_response_in_eV": 1.15, "band_gap_by_PBEsol+U+V_in_eV": 4.02, "largest_moment_of_an_atom_by_PBEsol+U+V_in_μB": 0, "d_share_of_the_valence-band_top_by_PBEsol+U+V_in_%": 0}, "notes_on_the_results": {"notes": ["U: Ta1 3.36 and Ta2 3.71 eV. V: Ta–O 1.36 eV at 1.85 Å and 0.83 eV at 2.24 Å, with 1.13 to 1.28 eV at lengths between.", "Raising the d levels of one Ta atom drives electrons out of its shell at 0.354 per eV with the potential held, and at 0.167 once the other electrons have responded. U is roughly the difference of those two rates' reciprocals.", "Occupations of the natural d orbitals, out of 1: Ta1, 2.88 electrons, 0.33 × 2, 0.27 × 2, 0.25 of each spin; Ta2, 2.77 electrons, 0.32 × 2, 0.25 × 3 of each spin.", "Band gap: U and V give 4.02 eV, the same U alone gives 3.47 eV, and plain PBEsol gives 3.16 eV.", "Within 0.3 eV of the k-mesh's band edges, the valence band is 98% O p, and the conduction band 70% Ta d, 14% O p and 16% other orbitals. Here d is counted on the 2+ ions' orbitals, and the other orbitals are all the rest, such as s bands and the other cations' empty shells."]}, "run_times": {"this_calculation": ["PBEsol+U+V self-consistent Hubbard parameters by DFPT with ground states and bands (24 atoms, 2×2×2 k-mesh, 9-point q-mesh): 3.8 min on 16 vCPUs (AMD EPYC)."]}}